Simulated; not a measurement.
{"formula": "CoSbS3", "space_group": "Pnma", "property": "lattice thermal conductivity", "of": {"temperature_K": 300}, "method": {"name": "the phonons' Boltzmann equation with three-phonon, four-phonon and isotope scattering, and wave-like tunnelling between branches, on forces from r²SCAN", "program": "The DFT code, phono3py 4.13 and FourPhonon 1.3, with our own scripts for the force constants", "known_error": "In our test of r²SCAN near 300 K on 44 crystals that are bonded in three dimensions, it lay typically 13% above single crystals' measured values and 50% above polycrystals', and one in ten was off by a factor of 2."}, "notes": ["The crystal is taken as perfectly ordered, and any mixing of its elements on one kind of site, as in a solid solution, would usually lower the conductivity, and greatly if their masses differ widely.", "The conductivity is a mean over directions, for the perfect lattice as it is at 0 K, whether or not that survives to this temperature.", "The force constants were fitted to the forces in 70 randomly displaced supercells, with Born charges found by perturbation theory with r²SCAN.", "The strongest bonds set the cubic forces' share, which says little of a loosely held atom.", "The carriers' medians are weighted by the heat that each mode carries, and that of the free path needn't be the product of the other two. These medians follow whichever modes still carry the heat, so more scattering can raise them.", "The carriers' speed along a direction is only its part that way, and the figures that name no direction are of the mean.", "Branches are counted from the lowest at each wavevector.", "The phonons' mesh has 375 wavevectors, and a listed mode's share of the heat is that of all its equivalent wavevectors together. The modes nearest Γ also stand for the longer waves that the mesh misses, so their shares, and those of the lowest frequencies, depend on the mesh.", "Tunnelling between branches is in the conductivity, and is left out of the shares of the heat and of the medians.", "An element's sites are numbered in the order in which the structure lists them.", "Wavevectors q are in the reciprocal axes of the conventional cell.", "The values leave out spin–orbit coupling."], "caution": "The crystal's structure or ground state is in some doubt; see the notes after the results.", "values": {"conductivity_W_per_m_K": 3.7, "conductivity_by_axis_W_per_m_K": {"a": 1.6, "b": 8.1, "c": 1.4}, "isotopically_pure_conductivity_W_per_m_K": 3.7, "conductivity_in_100_nm_grains_W_per_m_K": 2.8, "conductivity_by_axis_within_one_100_nm_grain_W_per_m_K": {"a": 1.1, "b": 6.4, "c": 0.9}, "frequency_below_which_heat_is_carried_in_100_nm_grains_cm-1": {"50%": 105, "90%": 194}, "percent_of_heat_by_the_lowest_three_branches_in_100_nm_grains": 20, "lattice_thermal_diffusivity_mm2_per_s": 1.9, "isochoric_heat_capacity_MJ_per_m3_K": 1.96, "heat_carriers": {"median_free_path_nm": 13, "median_speed_km_per_s": 2.3, "median_lifetime_ps": 6.2, "percent_of_heat_capacity_that_carries_half_the_heat": 2.7}, "heat_carriers_along_the_best_direction": {"median_speed_km_per_s": 2.3, "median_lifetime_ps": 5.2, "percent_of_heat_capacity_that_carries_half_the_heat": 3.0}, "heat_carriers_along_the_worst_direction": {"median_speed_km_per_s": 1.7, "median_lifetime_ps": 19, "percent_of_heat_capacity_that_carries_half_the_heat": 0.18}, "frequency_below_which_heat_is_carried_cm-1": {"50%": 78, "90%": 189}, "percent_of_heat_by_frequency_cm-1": {"0 to 25": 10, "25 to 50": 26, "50 to 75": 13, "75 to 100": 9, "100 to 125": 10, "125 to 150": 9, "150 to 175": 11, "175 to 200": 6, "200 to 225": 2, "225 to 250": 1, "over 250": 4}, "percent_of_heat_by_branch": {"1": 9, "2": 11, "3": 13, "4": 4, "5": 4, "6": 3, "7 to 60": 56}, "modes_that_carry_the_most_heat": [{"branch": 3, "at": "q = (0, 1/15, 0)", "equivalent_wavevectors": 2, "frequency_cm-1": 36, "speed_km_per_s": 5.5, "lifetime_ps": 55, "percent_of_heat": 4.9}, {"branch": 3, "at": "q = (0, 1/15, 1/5)", "equivalent_wavevectors": 4, "frequency_cm-1": 39, "speed_km_per_s": 5.1, "lifetime_ps": 31, "percent_of_heat": 3.8}, {"branch": 2, "at": "q = (0, 1/15, 1/5)", "equivalent_wavevectors": 4, "frequency_cm-1": 26, "speed_km_per_s": 3.1, "lifetime_ps": 34, "percent_of_heat": 1.6}, {"branch": 2, "at": "q = (1/5, 1/15, 0)", "equivalent_wavevectors": 4, "frequency_cm-1": 25, "speed_km_per_s": 2.4, "lifetime_ps": 40, "percent_of_heat": 1.3}, {"branch": 2, "at": "q = (0, 1/15, 0)", "equivalent_wavevectors": 2, "frequency_cm-1": 22, "speed_km_per_s": 3.4, "lifetime_ps": 37, "percent_of_heat": 1.2}, {"branch": 2, "at": "q = (1/5, 0, 1/5)", "equivalent_wavevectors": 4, "frequency_cm-1": 28, "speed_km_per_s": 2.8, "lifetime_ps": 27, "percent_of_heat": 1.2}, {"branch": 2, "at": "q = (0, 0, 1/5)", "equivalent_wavevectors": 2, "frequency_cm-1": 14, "speed_km_per_s": 2.6, "lifetime_ps": 75, "percent_of_heat": 1.2}, {"branch": 3, "at": "q = (1/5, 0, 0)", "equivalent_wavevectors": 2, "frequency_cm-1": 27, "speed_km_per_s": 3.1, "lifetime_ps": 32, "percent_of_heat": 1.2}], "heat_capacity_weighted_anharmonic_linewidth_percent_of_frequency": 1.8, "cubic_forces_at_classical_thermal_displacements_percent_of_harmonic": 16, "four_phonon_percent_of_heat_carrying_phonons_scattering": 11, "tunnelling_percent_of_conductivity": 5}, "structure": {"cell": {"a": 8.502, "b": 3.537, "c": 12.551}, "sites": [["Co", "4c", 0.1565, 0.25, 0.0463], ["Sb", "4c", 0.0191, 0.25, 0.6653], ["S", "4c", 0.1831, 0.25, 0.4925], ["S", "4c", 0.2813, 0.25, 0.2067], ["S", "4c", 0.4991, 0.25, 0.5969]], "relaxed_in": "r²SCAN", "starting_structure": "a calculated one from the Alexandria database"}, "ground_state": {"method": "r²SCAN", "program": "dft", "energy_above_hull_meV_per_atom": 36, "magnetic_order": "none"}, "notes_on_the_results": {"notes": ["The conductivity would be 15% higher without four-phonon scattering, and 1% higher in the relaxation-time approximation.", "Our own correction for the longest sound waves, which phono3py's mesh samples poorly, gives 10% of the conductivity.", "The grains' walls are taken to scatter every phonon. The conductivity in grains includes 0.17 W/(m K) of tunnelling, which was calculated again with the walls' scattering added to the modes' widths. The values by axis within one grain include tunnelling.", "Tunnelling isn't calculated again for the mean values without four-phonon scattering and with one isotope of each element, but is held at 0.17 W/(m K).", "By the fitted force constants, the lowest optical mode at Γ is 49 cm⁻¹, moving the atoms mostly along b, with 50% of its kinetic energy on Sb, 30% on S (11% on S2 and 10% on S1) and 20% on Co; and the lowest mode of the waves that double the cell, at q = (0, 0, 1/2), is 30 cm⁻¹, moving the atoms mostly along b, with 48% of its kinetic energy on Sb, 32% on S (11% on S2 and 11% on S1) and 20% on Co. Under 40 cm⁻¹ the fit can be off by tens of cm⁻¹, and can hide a weak instability. A mode can be low because its atoms are heavy, so these shares needn't show which atom is held most loosely.", "A separate calculation of its harmonic spectrum, by frozen waves, found no imaginary mode at its own wavevectors.", "The remaining notes are on the crystal's structure and ground state.", "In r²SCAN, a gap as narrow as this crystal's is often half the real one, or less."]}, "run_times": {"this_property": ["Drawing of randomly displaced supercells: 2 s on 4 vCPUs (AMD EPYC).", "r²SCAN single point, 74 runs: from 13 s (60 atoms, 14 k-points) to 2.6 min (100 atoms, 24 k-points) on 16 vCPUs, summing to 67 min.", "r²SCAN DFPT permittivity and Born charges with their ground state (20 atoms, 60 k-points, further k-points of its own for the field's response): 1.9 min on 16 vCPUs (Intel Xeon).", "phono3py and FourPhonon, phonon Boltzmann transport with three-phonon scattering and randomly sampled four-phonon processes, after a fit of force constants to given forces (20 atoms, 375 three-phonon q-points): 5.8 min on 16 vCPUs (AMD EPYC).", "Together these used 20 vCPU-hours."]}}